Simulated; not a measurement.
{"formula": "HfCrC", "space_group": "P-62m", "property": "relaxed structure and formation energy", "method": {"name": "r²SCAN", "program": "dft", "known_error": "On magnetic metals in our tests, it missed measured formation enthalpies by 0.08 eV per atom and volumes by 2% on average. Its competing phases and elements may have used any of our builds. Put on one zero, their energies agreed within 0.13 meV per atom in nine of ten, but about one magnetic run in fifty ended in another state."}, "notes": ["A learned potential took the relaxation's first steps, and DFT finished it. No distortion of lower symmetry was looked for, except any that an order of spins or orbitals brings, so the crystal may be unstable against one.", "The values with spin–orbit coupling rest on a further run, with no atom moved and the spins started along c. All the others leave it out.", "The hull is built from a list of measured and predicted phases of these elements, in the same method. Most of those were relaxed by a learned potential and then loosely by DFT, which in a few left the potential's cell as it was.", "In our tests the cohesive energies of 22 transition metals missed by 0.4 eV per atom on average, and a compound carries its elements' errors in proportion.", "The states at the Fermi level are averaged over about 0.1 eV.", "A label such as C1 counts that element's sites, in the structure's order.", "Our list of phases has no other structure of this formula, so none was compared.", "r²SCAN puts the magnetic metals Cr, Fe and Co too low in energy beside many of their compounds, so one that has been made can seem unstable, most of all where that element is among its competing phases. In our tests, the formation energies of CoSb, Co₂P, Zr₂Co, HfCo₂, FeGe, FeSi and Cr₃Si lay about 0.1 to 0.2 eV per atom above measured ones, but those of Pt's alloys with Cr or Fe (CrPt₃, FePt, FePt₃ and Fe₃Pt) lay about as far below.", "r²SCAN can give a metal moments that are too large, or that the real one lacks, and can choose the wrong order."], "values": {"formation_energy_eV_per_atom": -0.218, "energy_above_hull_meV_per_atom": 506, "cohesive_energy_eV_per_atom": 6.04, "band_gap_eV": 0.0, "states_at_fermi_level_per_eV_per_atom": 0.27, "unenhanced_sommerfeld_coefficient_mJ_per_K2_per_mol_of_atoms": 0.64, "density_g_per_cm3": 11.46, "volume_Å3_per_atom": 11.71, "magnetic_order": "ferromagnetic", "kind_of_order_is_decided_in_this_method": true, "net_moment_μB_per_formula_unit": 1.48, "formation_energy_with_spin_orbit_eV_per_atom": -0.22, "band_gap_with_spin_orbit_eV": 0.0, "states_at_fermi_level_with_spin_orbit_per_eV_per_atom": 0.27, "dimensions_of_bonding": 3, "is_polar": false, "nearest_neighbours_Å": {"Cr–C": 2.17, "Hf–C": 2.46}, "neighbours": {"Hf": "5 C (4 at 2.46 and 1 at 2.52 Å), 6 Cr (2 at 2.70 and 4 at 2.72 Å) and 6 Hf (2 at 3.21 and 4 at 3.23 Å)", "Cr": "4 C (2 at 2.17 and 2 at 2.40 Å), 2 Cr at 2.54 Å and 6 Hf (2 at 2.70 and 4 at 2.72 Å) [CrC₄ tetrahedron, uneven bonds, angles 95 to 117°]", "C1": "6 Cr at 2.17 Å and 3 Hf at 2.52 Å [CCr₆Hf₃ tricapped trigonal prism]", "C2": "3 Cr at 2.40 Å and 6 Hf at 2.46 Å"}, "lowest_mixture_of_other_formulas": [{"formula": "HfC", "space_group": "Fm-3m", "share_of_atoms": 0.667, "formation_energy_eV_per_atom": -1.086, "structure_is_from": "the Materials Project"}, {"formula": "Cr", "share_of_atoms": 0.333}], "energy_above_that_mixture_meV_per_atom": 506}, "structure": {"cell": {"a": 6.16, "c": 3.207}, "sites": [["Hf", "3f", 0.409, 0, 0], ["Cr", "3g", 0.7619, 0, 0.5], ["C", "1a", 0, 0, 0], ["C", "2d", "1/3", "2/3", 0.5]], "relaxed_in": "r²SCAN", "before_relaxation": {"source": "a guess, made by putting other elements into a known structure and scaling its cell", "space_group": "P-62m", "cell": {"a": 5.992, "c": 3.29}, "sites": [["Hf", "3f", 0.4104, 0, 0], ["Cr", "3g", 0.7487, 0, 0.5], ["C", "1a", 0, 0, 0], ["C", "2d", "1/3", "2/3", 0.5]]}}, "notes_on_the_results": {"notes": ["Through its 5 C, Hf shares edges with 6 Hf and 6 Cr, and corners with 10 Hf (Hf–C–Hf 120 to 135°) and 6 Cr. Through its 4 C, Cr shares edges with 6 Hf and 2 Cr, and corners with 6 Hf and 10 Cr (Cr–C–Cr 95 to 141°).", "The formation energy is relative to hcp Hf, antiferromagnetic bcc Cr and graphite.", "Its electrons could fill whole bands, but these overlap the next by at least 1.03 eV."]}, "run_times": {"relaxation_and_ground_state": ["The learned potential PET-OMat, first guess at the structure, which DFT may not use (9 atoms): 11 s on 4 vCPUs (Intel Xeon).", "r²SCAN single point, 7 runs: from 12 s (9 atoms, 588 k-points, light settings) to 59 s (18 atoms, 6×6×6 k-mesh, spin-polarised, light settings) on 4 vCPUs (AMD EPYC), summing to 3.0 min.", "r²SCAN single point, 8 runs (spin-polarised): from 21 s (18 atoms, 294 k-points, light settings) to 81 s (36 atoms, 256 k-points) on 16 vCPUs (AMD EPYC), summing to 4.9 min.", "r²SCAN relaxation, 5 runs (spin-polarised): from 19 s (9 atoms, 432 k-points, 7 steps) to 2.7 min (18 atoms, 6×6×6 k-mesh, 9 steps) on 16 vCPUs (AMD EPYC), summing to 5.8 min.", "r²SCAN single point, 5 runs (spin-polarised, light settings): from 84 s (9 atoms, 432 k-points) to 6.0 min (18 atoms, 288 k-points) on 16 vCPUs (AMD EPYC), summing to 19 min.", "r²SCAN single point (18 atoms, 288 k-points, spin-polarised, light settings): 6.7 min on 32 vCPUs (AMD EPYC).", "r²SCAN single point, with its SCF unconverged (9 atoms, 432 k-points, spin-polarised, light settings): 6.7 min on 4 vCPUs (AMD EPYC).", "r²SCAN single point with band energies (9 atoms, 960 k-points, bands at 196 k-points, spin-polarised): 24 s on 16 vCPUs (AMD EPYC).", "r²SCAN single point with density of states (9 atoms, 225 k-points, 1,800-point k-mesh for the density of states, spin-polarised): 12 s on 16 vCPUs (AMD EPYC).", "r²SCAN+SOC single point with density of states (9 atoms, 225 k-points, 1,800-point k-mesh for the density of states): 97 s on 16 vCPUs (AMD EPYC).", "Together these used 13 vCPU-hours."]}}